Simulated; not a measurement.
{"formula": "Sc2HfGe2", "space_group": "P4/mbm", "property": "optical response and colour of a metal", "method": {"name": "r²SCAN", "program": "dft", "known_error": "In our tests on 21 metals, its reflectance near 633 nm missed the measured one by 4 percentage points in the median, but by 19 to 28 in copper, TiN and AuAl₂, and in an earlier test by 38 in VN."}, "notes": ["The spectrum is that of independent particles, without local fields or spin–orbit coupling. The free electrons' damping isn't calculated, but taken as 0.1 eV. The transitions between bands are smeared by 0.1 eV, and their lifetimes, which would smooth peaks and dips, are left out.", "A reflectance is a flat surface's at normal incidence, and the colour is that of its mirror reflection in daylight. They and ε are means over polarisations. The film is free-standing and has that mean ε, and the sunlight is AM1.5G. The sphere is far smaller than the wavelength, and a value for a range is a mean over photon energy. The dip is the lowest clear local minimum from 390 to 750 nm, and its place is only rough.", "The lowest plasmon is taken as the first energy at which ε₁ rises through zero with an ε₂ under 2, or under 5 if that zero is sharp. The strongest peak of energy loss can lie far higher. Over 8 eV ε₁ often grazes zero, so the plasmon can be many eV wide, and another zero could have counted. Its energy hasn't been tested against measurement."], "structure": {"cell": {"a": 7.135, "c": 3.868}, "sites": [["Sc", "4g", 0.1681, 0.6681, 0], ["Hf", "2b", 0, 0, 0.5], ["Ge", "4h", 0.3641, 0.8641, 0.5]], "relaxed_in": "r²SCAN", "starting_structure": "a calculated one from the Alexandria database"}, "values": {"unscreened_plasma_energy_of_free_electrons_eV": 2.85, "least_unscreened_plasma_energy_over_polarisations_eV": 2.46, "polarisation_of_plasmon_and_onset": "across c", "lowest_plasmon_eV": 16.36, "interband_onset_eV": null, "reflectance_percent": {"450 nm": 41, "550 nm": 45, "633 nm": 44, "650 nm": 42}, "permittivity_at_633_nm": {"ε1": 8.0, "ε2": 15}, "dip_in_reflectance": {"wavelength_nm": 690, "reflectance_percent": 39}, "interband_ε2": {"0.5 eV": 37, "0.75 eV": 50, "1 eV": 29, "1.25 eV": 19, "1.5 eV": 11, "2 eV": 16, "3 eV": 12, "5 eV": 11}, "colour_CIELAB": {"L*": 73, "a*": -1, "b*": 4, "C*": 4}, "sunlight_absorbed_by_an_opaque_piece_percent": 50, "daylight_through_a_10_nm_film_percent": 30, "width_of_hyperbolic_range_eV": 0.0, "absorption_of_a_small_sphere_in_water_um2_per_um3": {"400 to 700 nm": 15, "700 to 1350 nm": 7.9}, "mean_interband_ε2_from_800_to_2500_nm": 30}, "ground_state": {"method": "r²SCAN", "program": "dft", "energy_above_hull_meV_per_atom": 96, "magnetic_order": "none"}, "notes_on_the_results": {"notes": ["The free electrons' plasma energy is 2.85 eV (3.0 across c and 2.5 along c). The plasmon is given for light polarised across c, where the crystal conducts best. That polarisation's ε₁ first rises through zero at 0.52 eV, but with an ε₂ of 51 that is too damped to count as a plasmon. The lowest zero that is sharp, or has little loss, is the plasmon at 16.36 eV.", "Up to 8 eV, the mean ε₂ of the transitions between bands has local peaks of 16 at 2.1 eV and 12 at 5.5 eV. For light polarised across c, the ε₂ of the transitions between bands is already over 1 at 0.3 eV, the lowest energy that is looked at, so no onset is given. A clear window, in which it stays under 1 just above the plasmon, is looked for only where the plasmon lies under 5 eV.", "Between 0.5 and 5 eV, a small sphere of it in water absorbs with its most prominent peak at 1.56 eV, where its cross-section for each volume is 12 μm² per μm³ and ε is −1.7 + 11i for the polarisation that absorbs most. By 5 eV that cross-section has risen further, to 36. The sphere's plasmon needs ε₁ near −3.5 and a small ε₂.", "From 1.05 eV to 1.62 eV, ε₁ is negative for one polarisation and positive for another, and that is the widest of several such stretches. But to count as hyperbolic it has to be larger in size than ε₂ in both, and no such range is 0.05 eV wide. Within that stretch it comes nearest at 1.41 eV, where ε is −7.6 + 14i across c and 6.4 + 11i along c."]}, "run_times": {"this_property": ["r²SCAN single point with independent-particle optics (10 atoms, 300 k-points, 150-point k-mesh for the optics, 165 bands, k·p interpolation between the k-points): 78 s on 4 vCPUs (AMD EPYC)."]}}